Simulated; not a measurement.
{"formula": "Y2AgAuS4", "space_group": "P-6m2", "property": "surface energy and band edges", "of": {"face": "(0 0 0 1)", "termination": "half a plane of Ag, with S at 2.34 Å beneath it as cut"}, "method": {"name": "r²SCAN+rVV10 on a slab, with HSE06 for the band edges that are marked so", "program": "dft", "known_error": "In our tests on ten faces, ionisation energies were on average 0.4 eV off in HSE06 and 0.8 in r²SCAN, and up to 1.1 and 1.7 too low (MgO), and seven faces' affinities 0.3 and 0.4 eV off on average, and up to 0.9 and 1.2; the surface energy is untested."}, "notes": ["The cut leaves half of one plane on each side, and a face that ends in a whole plane can have very different values.", "The cut breaks 7.1 Ag–S (2.34 Å) bonds per nm², for the two new faces together.", "The slab is bare and stoichiometric. A learned potential (PET-OMat) chose its cut and starting positions, from which r²SCAN+rVV10 relaxed it, with its middle held. A reconstruction may have been missed.", "The remaining notes are on the crystal's structure and ground state.", "r²SCAN+rVV10 puts Cu's and Ag's filled d levels too high, so such a compound's gap is typically 0.6 to 1.1 eV too narrow, and can close.", "With spin–orbit coupling a gap in r²SCAN+rVV10 is usually too narrow, so it needn't be nearer the real one than the gap without."], "caution": "Some of these results are doubtful; see the notes after them.", "structure": {"cell": {"a": 4.046, "c": 14.884}, "sites": [["Ag", "1a", 0, 0, 0], ["Y", "2h", "1/3", "2/3", 0.2523], ["Au", "1f", "2/3", "1/3", 0.5], ["S", "2g", 0, 0, 0.157], ["S", "2i", "2/3", "1/3", 0.3469]], "relaxed_in": "r²SCAN+rVV10", "starting_structure": "a calculated one from the Open Quantum Materials Database", "slab": {"atoms": 32, "thickness_A": 29.8, "surface_cell": {"a": 4.05, "b": 7.01, "gamma": 90.0}}}, "values": {"surface_energy_J_per_m2": 0.39, "ionisation_energy_eV": 5.26, "electron_affinity_eV": 3.15, "ionisation_energy_hse06_eV": 5.62, "electron_affinity_hse06_eV": 2.81, "gap_at_face_eV": 2.11, "tensile_surface_stress_averaged_over_directions_N_per_m": 0.0, "outer_atoms_move_out_from_slab_middle_A": {"Ag": -1.48}}, "ground_state": {"method": "r²SCAN+rVV10", "program": "dft", "energy_above_hull_meV_per_atom": 85, "magnetic_order": "none"}, "notes_on_the_results": {"notes": ["Relaxing forms new Ag–S bonds of 2.49 Å in place of severed ones.", "It moves Ag atoms by up to 2.7 Å, so the values are of a face that has rearranged, and may no longer end as it was cut.", "The values leave out spin–orbit coupling, which takes the crystal's gap from 2.11 to 1.97 eV, and can move both band edges."]}, "run_times": {"this_property": ["The learned potential PET-OMat, first guess at the structure, which DFT may not use (8 atoms): 8 s on 4 vCPUs (AMD EPYC).", "The learned potential PET-OMat, screening and relaxations of candidate slabs, 3 runs (at most 128 atoms): from 85 s (1 face) to 9.8 min (13 faces) on 16 vCPUs (AMD EPYC), summing to 13 min.", "r²SCAN+rVV10 relaxation in a fixed cell, 6 runs (cell with vacuum): from 10 s (16 atoms, 12 k-points, 5 steps) to 45 s (72 atoms, 6 k-points, 7 steps) on 16 vCPUs (AMD EPYC), summing to 2.8 min.", "r²SCAN+rVV10 single point, 7 runs: from 9 s (8 atoms, 72 k-points) to 34 s (24 atoms, 10 k-points, cell with vacuum) on 4 vCPUs (AMD EPYC), summing to 2.0 min.", "r²SCAN+rVV10 single point, 5 runs (cell with vacuum): from 11 s (32 atoms, 15 k-points) to 25 s (40 atoms, 10 k-points) on 16 vCPUs (AMD EPYC), summing to 92 s.", "r²SCAN+rVV10 single point with band energies, 3 runs (cell with vacuum): from 31 s (32 atoms, 15 k-points, bands at 26 k-points) to 2.3 min (72 atoms, 6 k-points, bands at 14 k-points) on 16 vCPUs (AMD EPYC), summing to 3.5 min.", "r²SCAN+rVV10 single point with band energies, 2 runs (8 atoms, bands at 1 k-point): 5 s (50 k-points) and 6 s (72 k-points) on 4 vCPUs (AMD EPYC).", "HSE06 single point with band energies (8 atoms, 72 k-points, bands at 1 k-point): 24 s on 16 vCPUs (AMD EPYC).", "HSE06 single point, 2 runs (cell with vacuum): 17 s (16 atoms, 6 k-points) and 69 s (48 atoms, 2 k-points) on 16 vCPUs (AMD EPYC).", "Together these used 6.1 vCPU-hours.", "These runs were for 3 cuts of its faces together."]}}